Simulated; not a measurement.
{"formula": "Bi12SiO20", "space_group": "I23", "property": "the gap in a hybrid made for molecules, with unscreened exchange at long range", "method": {"name": "a long-range corrected hybrid, starting from the crystal as relaxed in r²SCAN", "program": "dft", "settings": {"hybrid": "CAM-B3LYP"}, "run_in": "CAM-B3LYP", "as_run": ["The DFT code calculated the crystal as relaxed in r²SCAN, with no atom moved, in CAM-B3LYP, which has 19% exact exchange at short range and 65% at long range, with parameters fitted to molecules."], "in_general": "CAM-B3LYP (Yanai et al., 2004) and LC-ωPBE (Vydrov and Scuseria, 2006) lack a crystal's screening. Spin–orbit coupling and zero-point motion are left out. Allowing for those, in our tests CAM-B3LYP's gaps were 1 to 3 eV too wide in semiconductors and main-group oxides, and LC-ωPBE's 4 to 5, reaching 5 and 7 with partly filled d shells. CAM-B3LYP was within about 1 eV in alkali halides and alkaline-earth fluorides. The DFT code gives the levels and the moments. Our own scripts find the band edges, taking levels between the k-mesh's points from a like hybrid of shorter range.", "caveats": ["Spin–orbit coupling, which is left out, may narrow this gap. In our tests on 266 insulators with bismuth, pooled over methods from PBE and r²SCAN to hybrids and G₀W₀, it took 0.45 eV off the gap in the median, and up to 1.7."]}, "notes": ["The DFT code calculated the crystal as relaxed in r²SCAN, with no atom moved, in CAM-B3LYP, which has 19% exact exchange at short range and 65% at long range, with parameters fitted to molecules."], "structure": {"cell": {"a": 10.147}, "sites": [["Bi", "24f", 0.0162, 0.1759, 0.3178], ["Si", "2a", 0, 0, 0], ["O", "8c", 0.1972, 0.1972, 0.1972], ["O", "8c", 0.4061, 0.4061, 0.4061], ["O", "24f", 0.0136, 0.3667, 0.7503]], "relaxed_in": "r²SCAN", "starting_structure": "a measured one from the Crystallography Open Database"}, "values": {"band_gap_by_CAM-B3LYP_in_eV": 6.45}, "notes_on_the_results": {"notes": ["Band gap (CAM-B3LYP): 6.45 eV, indirect, from Γ to H. The least direct gap is 6.79 eV, at a point near k = (0.6, 0, 0). Spin–orbit coupling, which is left out, may narrow this gap. In our tests on 266 insulators with bismuth, pooled over methods from PBE and r²SCAN to hybrids and G₀W₀, it took 0.45 eV off the gap in the median, and up to 1.7. r²SCAN's own gap is 2.91 eV, and its least direct gap is 3.22 eV. Here k is in the reciprocal axes of the conventional cell."]}, "run_times": {"this_calculation": ["CAM-B3LYP single point (33 atoms, 3×3×3 k-mesh): 2.0 min on 16 vCPUs (Intel Xeon).", "The DFT code, double-range-separated hybrid single point with band energies (33 atoms, 3×3×3 k-mesh, bands at 4 k-points): 3.0 min on 16 vCPUs (AMD EPYC).", "Together these used 79 vCPU-minutes."]}}